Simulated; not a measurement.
{"formula": "Ag5ScF8", "space_group": "C2", "property": "Raman spectrum", "method": {"name": "harmonic modes at Γ, from force constants, Born charges and Raman tensors by perturbation theory in r²SCAN, with Placzek's formula for a powder's areas at 532 nm and 300 K, off resonance", "program": "The DFT code, with our own scripts for the modes, their symmetries and their areas", "known_error": "In our tests on 40 insulators, half of 110 measured Raman lines were met within 1.4%, and nine in ten within 7%; the line of largest area was the one that is measured strongest in 8 of 10 crystals (whose spectra we took from memory), and no efficiency was set against a measured one."}, "notes": ["Strongest means of largest area. Widths aren't calculated, and a narrow line may stand taller.", "Only a few kinds of bond are examined in naming a mode's motion, so it may also stretch others.", "Stability away from Γ wasn't calculated.", "The remaining notes are on the crystal's structure and ground state.", "r²SCAN puts Cu's and Ag's filled d levels too high, so such a compound's gap is typically 1 to 2 eV too narrow, and can close."], "caution": "Some of these results are doubtful; see the notes after them.", "structure": {"cell": {"a": 9.285, "b": 7.385, "c": 7.308, "beta": 125.32}, "sites": [["Ag", "2a", 0, 0, 0], ["Ag", "4c", 0.1649, 0.2396, 0.5366], ["Ag", "4c", 0.1527, 0.4824, 0.9844], ["Sc", "2b", 0, 0.7411, 0.5], ["F", "4c", 0.0013, 0.7457, 0.2223], ["F", "4c", 0.0999, 0.1983, 0.8356], ["F", "4c", 0.1863, 0.5468, 0.6514], ["F", "4c", 0.1976, 0.9225, 0.6272]], "relaxed_in": "r²SCAN", "starting_structure": "a calculated one from the Alexandria database"}, "values": {"lines_allowed_by_symmetry": 39, "strongest_line_cm-1": 51, "strongest_line_percent_of_area": 14, "strongest_line_efficiency_1e-9_per_cm_per_sr": 23, "total_efficiency_1e-9_per_cm_per_sr": 160, "lines": [{"frequency_cm-1": 13, "symmetry": "B", "area_percent_of_strongest": null, "kinetic_energy_and_motion": "Ag 71%, F 26%"}, {"frequency_cm-1": 33, "symmetry": "B", "area_percent_of_strongest": null, "kinetic_energy_and_motion": "Ag 85%"}, {"frequency_cm-1": 41, "symmetry": "A", "area_percent_of_strongest": null, "kinetic_energy_and_motion": "Ag 92%"}, {"frequency_cm-1": 48, "symmetry": "A", "area_percent_of_strongest": null, "kinetic_energy_and_motion": "Ag 84%"}, {"frequency_cm-1": 49, "symmetry": "B", "area_percent_of_strongest": null, "kinetic_energy_and_motion": "Ag 81%"}, {"frequency_cm-1": 51, "symmetry": "A", "area_percent_of_strongest": 100, "kinetic_energy_and_motion": "Ag 84%"}, {"frequency_cm-1": 55, "symmetry": "B", "area_percent_of_strongest": 11, "kinetic_energy_and_motion": "Ag 86%"}, {"frequency_cm-1": 68, "symmetry": "A", "area_percent_of_strongest": 73, "kinetic_energy_and_motion": "Ag 91%"}, {"frequency_cm-1": 79, "symmetry": "B", "area_percent_of_strongest": 21, "kinetic_energy_and_motion": "Ag 63%, F 36%"}, {"frequency_cm-1": 80, "symmetry": "A", "area_percent_of_strongest": 16, "kinetic_energy_and_motion": "Ag 90%"}, {"frequency_cm-1": 107, "symmetry": "B", "area_percent_of_strongest": 25, "kinetic_energy_and_motion": "F 52%, Ag 43%"}, {"frequency_cm-1": 109, "symmetry": "A", "area_percent_of_strongest": 57, "kinetic_energy_and_motion": "F 61%, Ag 39%"}, {"frequency_cm-1": 115, "symmetry": "B", "area_percent_of_strongest": 6, "kinetic_energy_and_motion": "Ag 82%, F 16%"}, {"frequency_cm-1": 119, "symmetry": "B", "area_percent_of_strongest": 8, "kinetic_energy_and_motion": "F 58%, Ag 33%; stretches Ag–F"}, {"frequency_cm-1": 130, "symmetry": "A", "area_percent_of_strongest": 18, "kinetic_energy_and_motion": "Ag 51%, F 49%"}, {"frequency_cm-1": 140, "symmetry": "A", "area_percent_of_strongest": 29, "kinetic_energy_and_motion": "F 72%, Ag 20%"}, {"frequency_cm-1": 145, "symmetry": "B", "area_percent_of_strongest": 6, "kinetic_energy_and_motion": "F 76%, Ag 23%; stretches Ag–F"}, {"frequency_cm-1": 150, "symmetry": "B", "area_percent_of_strongest": 4, "kinetic_energy_and_motion": "F 73%, Ag 21%"}, {"frequency_cm-1": 161, "symmetry": "B", "area_percent_of_strongest": 3, "kinetic_energy_and_motion": "F 69%, Ag 25%; stretches Ag–F"}, {"frequency_cm-1": 173, "symmetry": "A", "area_percent_of_strongest": 25, "kinetic_energy_and_motion": "F 89%; stretches Ag–F"}, {"frequency_cm-1": 185, "symmetry": "A", "area_percent_of_strongest": 12, "kinetic_energy_and_motion": "F 57%, Ag 25%, Sc 18%; stretches Ag–F"}, {"frequency_cm-1": 190, "symmetry": "B", "area_percent_of_strongest": 13, "kinetic_energy_and_motion": "F 83%; stretches Ag–F"}, {"frequency_cm-1": 194, "symmetry": "A", "area_percent_of_strongest": 30, "kinetic_energy_and_motion": "F 86%; bends ScF₆ groups"}, {"frequency_cm-1": 201, "symmetry": "B", "area_percent_of_strongest": 9, "kinetic_energy_and_motion": "F 88%; stretches Ag–F"}, {"frequency_cm-1": 209, "symmetry": "A", "area_percent_of_strongest": 26, "kinetic_energy_and_motion": "F 87%; stretches Ag–F"}, {"frequency_cm-1": 220, "symmetry": "A", "area_percent_of_strongest": 11, "kinetic_energy_and_motion": "F 91%; bends ScF₆ groups"}, {"frequency_cm-1": 224, "symmetry": "B", "area_percent_of_strongest": 15, "kinetic_energy_and_motion": "F 80%; stretches Ag–F"}, {"frequency_cm-1": 232, "symmetry": "B", "area_percent_of_strongest": 4, "kinetic_energy_and_motion": "F 82%; bends ScF₆ groups"}, {"frequency_cm-1": 257, "symmetry": "A", "area_percent_of_strongest": 11, "kinetic_energy_and_motion": "F 87%; stretches Ag–F"}, {"frequency_cm-1": 273, "symmetry": "A", "area_percent_of_strongest": 35, "kinetic_energy_and_motion": "F 93%; stretches Ag–F"}, {"frequency_cm-1": 274, "symmetry": "B", "area_percent_of_strongest": 10, "kinetic_energy_and_motion": "F 83%; bends ScF₆ groups"}, {"frequency_cm-1": 299, "symmetry": "B", "area_percent_of_strongest": 7, "kinetic_energy_and_motion": "F 93%; bends ScF₆ groups"}, {"frequency_cm-1": 300, "symmetry": "A", "area_percent_of_strongest": 23, "kinetic_energy_and_motion": "F 96%; bends ScF₆ groups"}, {"frequency_cm-1": 364, "symmetry": "A", "area_percent_of_strongest": 11, "kinetic_energy_and_motion": "F 100%; stretches Sc–F antisymmetrically"}, {"frequency_cm-1": 374, "symmetry": "B", "area_percent_of_strongest": 7, "kinetic_energy_and_motion": "F 94%; stretches Sc–F antisymmetrically"}, {"frequency_cm-1": 417, "symmetry": "B", "area_percent_of_strongest": 2, "kinetic_energy_and_motion": "F 56%, Sc 43%; stretches Sc–F antisymmetrically"}, {"frequency_cm-1": 434, "symmetry": "A", "area_percent_of_strongest": 3, "kinetic_energy_and_motion": "F 57%, Sc 43%; stretches Sc–F antisymmetrically"}, {"frequency_cm-1": 445, "symmetry": "B", "area_percent_of_strongest": 2, "kinetic_energy_and_motion": "F 57%, Sc 43%; stretches Sc–F antisymmetrically"}, {"frequency_cm-1": 484, "symmetry": "A", "area_percent_of_strongest": 90, "kinetic_energy_and_motion": "F 100%; stretches Sc–F symmetrically"}], "optical_modes_by_where_symmetry_allows_them": {"Raman and infrared": "19A + 20B"}, "mean_electronic_permittivity": 3.18}, "ground_state": {"method": "r²SCAN", "program": "dft", "energy_above_hull_meV_per_atom": 29, "magnetic_order": "none"}, "notes_on_the_results": {"notes": ["Its lines under 50 cm⁻¹ aren't counted among the strongest, in the shares or in the efficiencies. They lie close to the laser's own line, and their areas go nearly as the inverse square of an unsure frequency. As calculated, and in percent of the strongest line above 50 cm⁻¹, those areas are 314 at 13, 62 at 33, 132 at 41, 41 at 48 and 5 at 49 cm⁻¹.", "The line at 484 cm⁻¹ is 90% as strong as the strongest, so a small error could make them change places.", "In the vibration at 51 cm⁻¹, with the largest move of an atom taken as 0.1 Å, the first-order changes of length include −0.04 to +0.04 Å for Ag–F (2.28 to 2.67 Å long, and changing most at 2.60).", "For the three strongest lines above 50 cm⁻¹, the sites with at least 15% of the kinetic energy are: Ag3 (75%) in the A line at 51 cm⁻¹; F3 (40%), F4 (33%) and F1 (27%) in the A line at 484 cm⁻¹; Ag3 (83%) in the A line at 68 cm⁻¹. An element's sites are numbered in the structure's order.", "With a least direct gap of only 1.40 eV in r²SCAN, the Raman strengths are rough, and in our test a gap of 1.2 eV gave ZnO the wrong strongest line. They grow fast as a gap narrows, so any error in the gap shows in them, and a laser of 2.33 eV that is near the real gap, or above it, gives other strengths, by resonance.", "The lowest frequency is too near zero to tell whether the crystal would distort, since for such a vibration a real one under 20 cm⁻¹ can't be told from an imaginary one.", "The polar mode at 13 cm⁻¹ is so soft that a small error in the forces would move it far.", "Polar modes are given at their transverse frequencies, with only the Raman area that is scattered within about 15 cm⁻¹ of those. Their longitudinal and oblique waves scatter at other frequencies, up to 508 cm⁻¹, and are left out of the lines, the total and the shares.", "The remaining notes are on the crystal's structure and ground state.", "Another structure of this formula, one built by analogy with a form of TlAg₅F₈, in space group I-4, lies 13 meV per atom below the crystal."]}, "run_times": {"this_property": ["r²SCAN DFPT Γ-point phonons, permittivity and Born charges with their ground state (14 atoms, 120 k-points, further k-points of its own for the field's response): 1.7 min on 16 vCPUs (AMD EPYC).", "r²SCAN DFPT Raman tensors and χ⁽²⁾ with their ground state (14 atoms, 4×4×4 k-mesh, 100-point k-mesh for the density and further k-points of its own for the field's response): 3.6 min on 16 vCPUs (AMD EPYC).", "Together these used 86 vCPU-minutes."]}}